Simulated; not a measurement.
{"formula": "SrPtGeO6", "space_group": "P-31c", "property": "altermagnetism and spin splitting", "method": {"name": "r²SCAN", "program": "dft", "known_error": "Its classing of a given order agreed with a second analysis for all 137 antiferromagnets in our tests, so it is as sure as the calculated order and structure."}, "notes": ["The values leave out spin–orbit coupling.", "The remaining notes are on the crystal's structure and ground state.", "With spin–orbit coupling a gap in r²SCAN is usually too narrow, so it needn't be nearer the real one than the gap without.", "The magnetic orders were compared without spin–orbit coupling, which is strong on Pt, and can change which is lowest.", "r²SCAN can choose the wrong magnetic order, or give one to a crystal that really has none."], "caution": "The crystal's structure or ground state is in some doubt; see the notes after the results.", "values": {"is_altermagnet": false, "largest_spin_moment_within_a_sphere_μB": 0.51}, "structure": {"cell": {"a": 5.089, "c": 10.868}, "sites": [["Sr", "2b", 0, 0, 0], ["Pt", "2c", "1/3", "2/3", 0.25], ["Ge", "2d", "2/3", "1/3", 0.25], ["O", "12i", 0.0082, 0.3753, 0.6532]], "relaxed_in": "r²SCAN", "starting_structure": "a calculated one from the Alexandria database"}, "ground_state": {"method": "r²SCAN", "program": "dft", "energy_above_hull_meV_per_atom": 89, "magnetic_order": "antiferromagnetic"}, "notes_on_the_results": {"notes": ["In the calculated order, spins are parallel out to 5.09 Å, and opposed in all of the Pt–Pt pairs at 6.18 Å and in all at 8.00 Å. The real crystal's pattern can be another.", "It isn't an altermagnet, since an inversion takes one spin's atoms to the other's, which makes the two spins' bands the same at every k-point. None of the orders that were searched is one.", "The remaining notes are on the crystal's structure and ground state.", "Without a U, the gap in r²SCAN of a compound with moments on an open d shell can be several times too narrow.", "By the formula's charges, its Pt has four 5d electrons, and in an octahedron spin–orbit coupling usually leaves such an ion with no moment (J = 0). So the real crystal may well have no moments on Pt, and no order of them. In our tests K₂OsBr₆ and Ba₂YIrO₆ kept their moments even with the coupling, though both are really non-magnetic (Warzanowski et al., doi:10.1103/PhysRevB.108.125120, 2023; and Hammerath et al., arXiv:1707.06027, 2017)."]}}